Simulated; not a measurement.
{"subject": "3C-SiC with In on 3.12% of the C sites (1.5×10²¹ cm⁻³)", "series": ["Dopants on 3.12% of the C sites of 3C-SiC (1.5×10²¹ cm⁻³)", "In on C in 3C-SiC"], "host": {"name": "3C-SiC", "space_group": "F-43m", "conventional_vectors_ang": {"a": [4.357, 0.0, 0.0], "b": [0.0, 0.0, 4.357], "c": [0.0, -4.357, 0.0]}, "about": "Its lattice was relaxed beforehand in our DFT code, with r²SCAN.", "conduction_edge_at": "X", "valence_edge_at": "Γ"}, "cell": {"about": "One neutral dopant in a periodic cell with the undoped lattice, so the dopants form an ordered array, all of them substitutional, with no pairs, clusters or compensating defects. It doesn't show whether so much can be dissolved, or how much of it would be active in a real sample. In particular, one neutral dopant can't form a negative DX centre by taking another's electron.", "formula": "Si32C31In", "nearest_dopants_apart_ang": 8.7, "vectors_ang": [[8.713, 0.0, 0.0], [0.0, 8.713, 0.0], [0.0, 0.0, 8.713]]}, "structure": {"method": "r²SCAN in VASP 6.6.1 (our patched build), on a k-mesh of 3×3×3, through Γ, with our own optimiser. PBEsol first relaxed 6 starts with no symmetry in a cell of 64 atoms: the dopant on its site, with its neighbours moved out or in, with a bond broken in either of two ways, and shaken. r²SCAN then relaxed the lowest few there, each with the symmetry that it nearly had, and the best once more with no symmetry and a bond stretched. A form with less symmetry is taken only if it's lower by about 0.03 eV. In r²SCAN, a dopant whose valence differs from the replaced atom's began with a moment, and unless one is given lost it, or was lower without it. A hybrid's own relaxation, which wasn't run, might trap a carrier that this leaves free.", "site": "C site, beside 4 Si", "point_group": "-43m", "keeps_the_site's_symmetry": true, "dopant's_move_ang": 0.0, "bonds_ang": ["Si 2.284", "Si 2.284", "Si 2.284", "Si 2.284"], "moment_bohr_magnetons": 1.06, "the_replaced_atom's_bonds_ang": ["Si 1.887", "Si 1.887", "Si 1.887", "Si 1.887"], "atoms_near_the_dopant_ang": ["In 0.000 0.000 0.000", "Si -1.319 1.319 1.319", "Si -1.319 -1.319 -1.319", "Si 1.319 1.319 -1.319", "Si 1.319 -1.319 1.319", "C 0.008 2.247 2.247", "C -0.008 2.247 -2.247", "C -0.008 -2.247 2.247", "C 0.008 -2.247 -2.247", "C 2.247 0.008 2.247", "C 2.247 -0.008 -2.247", "C 2.247 2.247 0.008", "C 2.247 -2.247 -0.008", "C -2.247 -0.008 2.247", "C -2.247 0.008 -2.247", "C -2.247 2.247 -0.008", "C -2.247 -2.247 0.008", "Si -1.094 1.094 -3.278", "Si -1.094 3.278 -1.094", "Si -1.094 -3.278 1.094", "Si -1.094 -1.094 3.278", "Si 1.094 1.094 3.278", "Si 1.094 3.278 1.094", "Si 1.094 -3.278 -1.094", "Si 1.094 -1.094 -3.278", "Si 3.278 1.094 1.094", "Si 3.278 -1.094 -1.094", "Si -3.278 1.094 -1.094", "Si -3.278 -1.094 1.094"]}, "lattice_strain": {"method": "r²SCAN in VASP 6.6.1 (our patched build): the doped cell's stress, less the undoped cell's and corrected for the plane waves' cutoff and the forces left on its atoms, over the host's stiffness. This is the strain that would free the cell, to first order, averaged over the dopant's orientations. It includes the free carriers' own effect. The bands below are at the undoped lattice, and the gap's further change is the undoped host's under this strain, in r²SCAN.", "known_error": "Against measured lattices, for 17 dopants in Si, Ge, diamond, GaAs, GaSb and two oxides, the median error in the strain over the dopants' density was 0.25 Å³, or 9%, with every sign right, which passed our check. In those oxides, Nb's in SrTiO₃ was 1% too large, and Sn's in In₂O₃ 37% too small. It has no layered host.", "mean_linear_strain_percent": 1.133, "linear_strain_over_the_dopants'_density_ang3": 7.49, "gap's_further_change_eV": 0.022}, "bands": {"method": "Each method is a self-consistent run in VASP 6.6.1 (our patched build) on the structure above, with a Gaussian smearing of 0.08 eV and no spin–orbit coupling. Our own script unfolds its orbitals by projecting them on the host's Bloch states. A doped cell's band edge is where most of the weight of the host's edge state has gone, so the dopant's own states may lie in the gap beyond it. Where the dopant splits degenerate states, an edge or valley is the mean of those that fold onto one k-point of the cell. Changes are from the same cell with no dopant, and an edge's own shift is against the mean potential at the cores of the host's atoms beyond the dopant's neighbours. A share on an atom is that of the weight within all the atoms' spheres. Carriers count as free where over half of their orbital (or 35%, if that gives a whole number of them) lies on the host's few states nearest the edge, or nearly all on its nearest dozen, and the edge itself holds some. Two filled orbitals that share one such state evenly count as one. The plane waves reach 430 eV, with the PAW files C_GW, In_d_GW and Si_GW. Levels are from the doped cell's valence edge, and their ranges are over the k-points that were run. The dopant's own are the states with over a quarter of their weight on it, within the energies that were looked at. For these levels, an edge that isn't well defined is taken as the undoped cell's, aligned by the potential at the cores, or, in a cell with no free carriers or partly filled band, as its lowest empty level, if that is higher.", "known_error": "Which of a dopant's carriers are bound, and its own levels, weren't checked against measurements, and one dopant in a cell can't be a mixture of charge states. Mo on 6.25% of In₂O₃'s In sites has no free electrons here in HSE06, though measured Mo-doped films have 2 to 5×10²⁰ cm⁻³. In our tests on F in ZnO and Al in Si, a cutoff of 620 eV with finer grids moved the meta-GGAs' change of gap, Fermi level and mass by at most 1%. For Al in 54 atoms of Si, a finer k-mesh moved HSE06's by 3%, 1% and under 1%. The array's shape matters. For 147 dopants in two shapes of cell, scaled to one concentration, r²SCAN's change of gap differed by a median of 0.012 eV (28% of it), and for one in ten by over 0.04 eV, or more than its own size.", "HSE06, a screened hybrid": {"k_mesh": "2×2×2, shifted off Γ", "spin": "It was started with a moment, and the array's moments are all parallel. An edge's level is the two spins' mean.", "outcome": "It gives no free carriers to the host's bands. The Fermi level lies in a partly filled band of the dopant's own making.", "moment_bohr_magnetons": {"cell": 1.0, "in_the_dopant's_sphere": 0.24, "in_its_neighbours'": 0.2}, "undoped_gap_eV": 2.223, "gap_change_eV": 0.325, "conduction_edge": {"shift_eV": 0.04, "weight_kept_percent": 93, "on_the_dopant_percent": 4.7, "split_in_the_minority_spin_between": [{"shift_eV": -0.247, "weight_percent": 29}, {"shift_eV": 0.179, "weight_percent": 64}], "minority_spin_over_majority_eV": 0.014}, "valence_edge": {"shift_eV": -0.285, "weight_kept_percent": 80, "on_the_dopant_percent": 1.6, "split_in_the_majority_spin_between": [{"shift_eV": -0.299, "weight_percent": 80}, {"shift_eV": 1.65, "weight_percent": 15}], "minority_spin_over_majority_eV": 0.027}, "valence_band_at_the_level_that_one_hole_for_each_dopant_would_reach": {"slope_over_the_undoped_band's": 0.93, "at_each_pair_of_k_points": [0.95, 0.98, 0.92, 0.89], "with_only_the_seven_nearest_put_down_to_the_array": 0.9, "with_the_array's_own_slowing": 0.78, "weight_kept_percent": 69, "on_the_dopant_percent": 0.9, "mostly_in_its_shell": "p", "on_the_replaced_atom_when_undoped_percent": 2.3}, "impurity_bands_in_the_gap": [{"spin": "majority", "range_at_its_few_k_points_eV": [1.23, 1.93], "on_the_dopant_percent": 32, "on_its_neighbours_percent": 28, "can_hold_electrons": 1}, {"spin": "minority", "range_at_its_few_k_points_eV": [1.67, 2.26], "on_the_dopant_percent": 32, "on_its_neighbours_percent": 28, "can_hold_electrons": 1}, {"spin": "majority", "range_at_its_few_k_points_eV": [1.6, 1.94], "on_the_dopant_percent": 30, "on_its_neighbours_percent": 25, "can_hold_electrons": 2}, {"spin": "minority", "range_at_its_few_k_points_eV": [2.05, 2.42], "on_the_dopant_percent": 31, "on_its_neighbours_percent": 26, "can_hold_electrons": 2}], "energies_looked_at_eV": [-0.9, 6.0], "notes": ["Its k-mesh is too coarse to give a wide band's mean level or filling, and may part one such band into several entries."]}, "r²SCAN, a meta-GGA": {"k_mesh": "6×6×6, shifted off Γ", "spin": "It was started with a moment, and the array's moments are all parallel. An edge's level is the two spins' mean.", "outcome": "It gives no free carriers to the host's bands. The Fermi level lies in a partly filled band of the dopant's own making.", "moment_bohr_magnetons": {"cell": 1.01, "in_the_dopant's_sphere": 0.23, "in_its_neighbours'": 0.19}, "undoped_gap_eV": 1.72, "gap_change_eV": 0.323, "conduction_edge": {"shift_eV": 0.043, "weight_kept_percent": 93, "on_the_dopant_percent": 4.8, "split_in_the_minority_spin_between": [{"shift_eV": -0.241, "weight_percent": 29}, {"shift_eV": 0.185, "weight_percent": 64}], "minority_spin_over_majority_eV": 0.018}, "valence_edge": {"shift_eV": -0.279, "weight_kept_percent": 79, "on_the_dopant_percent": 1.8, "split_in_the_majority_spin_between": [{"shift_eV": -0.291, "weight_percent": 79}, {"shift_eV": 1.55, "weight_percent": 16}], "minority_spin_over_majority_eV": 0.023}, "valence_band_at_the_level_that_one_hole_for_each_dopant_would_reach": {"slope_over_the_undoped_band's": 0.93, "at_each_pair_of_k_points": [0.95, 0.98, 0.93, 0.89], "with_only_the_seven_nearest_put_down_to_the_array": 0.9, "with_the_array's_own_slowing": 0.78, "weight_kept_percent": 68, "on_the_dopant_percent": 1.0, "mostly_in_its_shell": "p", "on_the_replaced_atom_when_undoped_percent": 2.3}, "impurity_bands_in_the_gap": [{"spin": "majority", "mean_eV": 1.28, "range_eV": [1.13, 1.73], "filled_percent": 100, "on_the_dopant_percent": 31, "on_its_neighbours_percent": 26, "can_hold_electrons": 1}, {"spin": "minority", "mean_eV": 1.55, "range_eV": [1.41, 1.88], "filled_percent": 99, "on_the_dopant_percent": 30, "on_its_neighbours_percent": 26, "can_hold_electrons": 1}, {"spin": "majority", "mean_eV": 1.61, "range_eV": [1.48, 1.83], "filled_percent": 100, "on_the_dopant_percent": 31, "on_its_neighbours_percent": 24, "can_hold_electrons": 2}, {"spin": "minority", "mean_eV": 1.9, "range_eV": [1.77, 2.13], "filled_percent": 51, "on_the_dopant_percent": 31, "on_its_neighbours_percent": 25, "can_hold_electrons": 2}], "dopant's_own_levels": [{"shell": "p", "lies": "in the gap", "spin": "majority", "mean_eV": 1.5, "range_eV": [1.13, 1.79], "filled_percent": 100, "on_the_dopant_percent": 31}, {"shell": "p", "lies": "in the gap", "spin": "minority", "mean_eV": 1.78, "range_eV": [1.41, 2.08], "filled_percent": 66, "on_the_dopant_percent": 31}], "energies_looked_at_eV": [-1.0, 5.5]}, "TASK, a meta-GGA made for band gaps": {"k_mesh": "6×6×6, shifted off Γ", "spin": "It was started with a moment, and the array's moments are all parallel. An edge's level is the two spins' mean.", "outcome": "It gives no free carriers to the host's bands. The Fermi level lies in a partly filled band of the dopant's own making.", "moment_bohr_magnetons": {"cell": 1.0, "in_the_dopant's_sphere": 0.28, "in_its_neighbours'": 0.19}, "undoped_gap_eV": 1.99, "conduction_edge": {"note": "It isn't well defined, since the dopant spreads its weight over levels that lie well apart.", "split_in_the_minority_spin_between": [{"shift_eV": -0.326, "weight_percent": 29}, {"shift_eV": 0.201, "weight_percent": 64}]}, "valence_edge": {"shift_eV": -0.287, "weight_kept_percent": 79, "on_the_dopant_percent": 1.8, "split_in_the_majority_spin_between": [{"shift_eV": -0.302, "weight_percent": 79}, {"shift_eV": 1.676, "weight_percent": 16}], "minority_spin_over_majority_eV": 0.03}, "valence_band_at_the_level_that_one_hole_for_each_dopant_would_reach": {"slope_over_the_undoped_band's": 0.93, "at_each_pair_of_k_points": [0.94, 0.98, 0.92, 0.88], "with_only_the_seven_nearest_put_down_to_the_array": 0.89, "with_the_array's_own_slowing": 0.78, "weight_kept_percent": 68, "on_the_dopant_percent": 0.9, "mostly_in_its_shell": "p", "on_the_replaced_atom_when_undoped_percent": 2.3}, "impurity_bands_in_the_gap": [{"spin": "majority", "mean_eV": 1.4, "range_eV": [1.25, 1.92], "filled_percent": 100, "on_the_dopant_percent": 32, "on_its_neighbours_percent": 26, "can_hold_electrons": 1}, {"spin": "minority", "mean_eV": 1.7, "range_eV": [1.55, 2.03], "filled_percent": 98, "on_the_dopant_percent": 31, "on_its_neighbours_percent": 26, "can_hold_electrons": 1}, {"spin": "majority", "mean_eV": 1.74, "range_eV": [1.61, 1.96], "filled_percent": 100, "on_the_dopant_percent": 31, "on_its_neighbours_percent": 24, "can_hold_electrons": 2}, {"spin": "minority", "mean_eV": 2.05, "range_eV": [1.92, 2.29], "filled_percent": 51, "on_the_dopant_percent": 32, "on_its_neighbours_percent": 25, "can_hold_electrons": 2}], "dopant's_own_levels": [{"shell": "p", "lies": "in the gap", "spin": "majority", "mean_eV": 1.62, "range_eV": [1.25, 1.92], "filled_percent": 100, "on_the_dopant_percent": 31}, {"shell": "p", "lies": "in the gap", "spin": "minority", "mean_eV": 1.93, "range_eV": [1.55, 2.24], "filled_percent": 66, "on_the_dopant_percent": 31}], "energies_looked_at_eV": [-0.9, 5.8]}, "LAK, a meta-GGA made for gaps and bonding": {"k_mesh": "6×6×6, shifted off Γ", "spin": "It was started with a moment, and the array's moments are all parallel. An edge's level is the two spins' mean.", "outcome": "It gives no free carriers to the host's bands. The Fermi level lies in a partly filled band of the dopant's own making.", "moment_bohr_magnetons": {"cell": 1.0, "in_the_dopant's_sphere": 0.31, "in_its_neighbours'": 0.18}, "undoped_gap_eV": 2.134, "conduction_edge": {"note": "It isn't well defined, since the dopant spreads its weight over levels that lie well apart.", "split_in_the_minority_spin_between": [{"shift_eV": -0.362, "weight_percent": 29}, {"shift_eV": 0.172, "weight_percent": 64}]}, "valence_edge": {"shift_eV": -0.275, "weight_kept_percent": 80, "on_the_dopant_percent": 1.7, "split_in_the_majority_spin_between": [{"shift_eV": -0.289, "weight_percent": 80}, {"shift_eV": 1.63, "weight_percent": 15}], "minority_spin_over_majority_eV": 0.028}, "valence_band_at_the_level_that_one_hole_for_each_dopant_would_reach": {"slope_over_the_undoped_band's": 0.92, "at_each_pair_of_k_points": [0.94, 0.97, 0.91, 0.87], "with_only_the_seven_nearest_put_down_to_the_array": 0.88, "with_the_array's_own_slowing": 0.77, "weight_kept_percent": 68, "on_the_dopant_percent": 0.9, "mostly_in_its_shell": "p", "on_the_replaced_atom_when_undoped_percent": 2.3}, "impurity_bands_in_the_gap": [{"spin": "majority", "mean_eV": 1.38, "range_eV": [1.24, 1.91], "filled_percent": 100, "on_the_dopant_percent": 32, "on_its_neighbours_percent": 27, "can_hold_electrons": 1}, {"spin": "majority", "mean_eV": 1.7, "range_eV": [1.58, 1.91], "filled_percent": 100, "on_the_dopant_percent": 31, "on_its_neighbours_percent": 25, "can_hold_electrons": 2}, {"spin": "minority", "mean_eV": 1.72, "range_eV": [1.59, 2.05], "filled_percent": 98, "on_the_dopant_percent": 31, "on_its_neighbours_percent": 28, "can_hold_electrons": 1}, {"spin": "minority", "mean_eV": 2.05, "range_eV": [1.94, 2.28], "filled_percent": 51, "on_the_dopant_percent": 31, "on_its_neighbours_percent": 26, "can_hold_electrons": 2}], "dopant's_own_levels": [{"shell": "p", "lies": "in the gap", "spin": "majority", "mean_eV": 1.59, "range_eV": [1.24, 1.87], "filled_percent": 100, "on_the_dopant_percent": 32}, {"shell": "p", "lies": "in the gap", "spin": "minority", "mean_eV": 1.94, "range_eV": [1.59, 2.23], "filled_percent": 66, "on_the_dopant_percent": 31}], "energies_looked_at_eV": [-1.0, 5.9]}}, "run_times": ["PBEsol relaxation of a doped cell in VASP, 6 runs (64 atoms): 135 to 499 s each on 8 vCPUs (AMD EPYC).", "r²SCAN relaxation of a doped cell in VASP (64 atoms): 1,310 s on 16 vCPUs (AMD EPYC).", "r²SCAN relaxation of a doped cell in VASP (64 atoms): 2,197 s on 32 vCPUs (AMD EPYC).", "r²SCAN stress of the doped cell in VASP (64 atoms): 905 s on 16 vCPUs (AMD EPYC).", "r²SCAN stress of the undoped cell in VASP (64 atoms): 583 s on 8 vCPUs (AMD EPYC).", "r²SCAN bands of the doped cell in VASP (64 atoms): 716 s on 32 vCPUs (AMD EPYC).", "r²SCAN bands of the undoped cell in VASP (64 atoms): 522 s on 16 vCPUs (AMD EPYC).", "TASK bands of the doped cell in VASP (64 atoms): 594 s on 32 vCPUs (AMD EPYC).", "TASK bands of the undoped cell in VASP (64 atoms): 516 s on 16 vCPUs (AMD EPYC).", "LAK bands of the doped cell in VASP (64 atoms): 414 s on 32 vCPUs (AMD EPYC).", "LAK bands of the undoped cell in VASP (64 atoms): 555 s on 16 vCPUs (AMD EPYC).", "HSE06 bands of the doped cell in VASP (64 atoms): 3,805 s on 32 vCPUs (AMD EPYC).", "HSE06 bands of the undoped cell in VASP (64 atoms): 884 s on 32 vCPUs (AMD EPYC)."]}